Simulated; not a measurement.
{"formula": "Cs2AgCrI6", "space_group": "Fm-3m", "property": "relaxed structure and formation energy", "method": {"name": "r²SCAN+U+rVV10 (U = 1 eV on Cr)", "program": "our DFT code", "known_error": "On oxides and halides with a U in our tests, it missed measured formation enthalpies by 0.03 eV per atom and volumes by 2% on average. Its competing phases and elements may have used any of our builds. Put on one zero, their energies agreed within 0.13 meV per atom in nine of ten, but about one magnetic run in fifty ended in another state."}, "notes": ["A learned potential took the relaxation's first steps, and DFT finished it. No distortion of lower symmetry was looked for, except any that an order of spins or orbitals brings, so the crystal may be unstable against one.", "The values with spin–orbit coupling rest on a further run, with no atom moved and the spins started along c. All the others leave it out. In our tests on six compounds, our DFT code and VASP differed by 0.01 eV per atom on average in the coupling's effect on the formation energy.", "The hull is built from a list of measured and predicted phases of these elements, in the same method. Most of those were relaxed by a learned potential and then loosely by DFT, which in a few left the potential's cell as it was.", "The energies of the metals with a U, and of O₂, F₂ and Cl₂, each have a shift that is fitted to measured formation enthalpies.", "The formation energy is relative to bcc Cs, fcc Ag, Cr's fitted energy and solid I₂.", "Our list of phases has no other structure of this formula, so none was compared.", "Its gap is called direct or indirect in the zone of the magnetic cell, which is twice as large as the crystal's primitive cell and folds its bands.", "In our tests on five chlorides and bromides, the gap in r²SCAN with a U was up to 1.5 eV too narrow.", "With spin–orbit coupling a gap in r²SCAN+U+rVV10 is usually too narrow, so it needn't be nearer the real one than the gap without.", "r²SCAN+U+rVV10 can choose the wrong magnetic order, or give one to a crystal that really has none."], "caution": "Some of these results are doubtful; see the notes after them.", "values": {"formation_energy_eV_per_atom": -0.997, "energy_above_hull_meV_per_atom": 25, "band_gap_eV": 0.65, "gap_is_direct": false, "least_direct_gap_eV": 0.68, "density_g_per_cm3": 5.19, "volume_Å3_per_atom": 37.96, "magnetic_order": "antiferromagnetic", "kind_of_order_is_decided_in_this_method": true, "net_moment_μB_per_formula_unit": 0.0, "formation_energy_with_spin_orbit_eV_per_atom": -0.985, "band_gap_with_spin_orbit_eV": 0.48, "dimensions_of_bonding": 3, "is_polar": false, "nearest_neighbours_Å": {"Cr–I": 2.78, "Ag–I": 2.97, "Cs–I": 4.06}, "neighbours": {"Cs": "12 I at 4.06 Å [CsI₁₂ cuboctahedron]", "Ag": "6 I at 2.97 Å [AgI₆ octahedron]", "Cr": "6 I at 2.78 Å [CrI₆ octahedron]", "I": "1 Cr at 2.78 Å, 1 Ag at 2.97 Å (Cr–I–Ag 180°) and 4 Cs at 4.06 Å"}, "lowest_mixture_of_other_formulas": [{"formula": "Cs3Cr2I9", "space_group": "P6_3/mmc", "share_of_atoms": 0.7, "formation_energy_eV_per_atom": -1.122, "structure_is_from": "the Materials Project"}, {"formula": "CsAg2I3", "space_group": "Pnma", "share_of_atoms": 0.3, "formation_energy_eV_per_atom": -0.788, "structure_is_from": "the Materials Project"}], "energy_above_that_mixture_meV_per_atom": 25}, "structure": {"cell": {"a": 11.494}, "sites": [["Cs", "8c", 0.25, 0.25, 0.25], ["Ag", "4a", 0, 0, 0], ["Cr", "4b", 0.5, 0.5, 0.5], ["I", "24e", 0.2585, 0, 0]], "relaxed_in": "r²SCAN+U+rVV10 (U = 1 eV on Cr)", "before_relaxation": {"source": "a calculated one from the Alexandria database", "space_group": "Fm-3m", "cell": {"a": 11.678}, "sites": [["Cs", "8c", 0.25, 0.25, 0.25], ["Ag", "4a", 0, 0, 0], ["Cr", "4b", 0.5, 0.5, 0.5], ["I", "24e", 0.2612, 0, 0]]}}, "notes_on_the_results": {"notes": ["Through its 6 I, Ag shares corners with 6 Cr. Through its 6 I, Cr shares corners with 6 Ag. That count leaves out Cs.", "In its magnetic order, a distortion strains the crystal by up to 0.4% and shifts atoms by up to 0.02 Å, which is averaged out in the structure that is given.", "Occupations of the d shells' natural orbitals, out of 1 for each spin, with U = 1 eV on Cr: Cr, majority 0.99 × 3, 0.55 × 2 and minority 0.21, 0.20, 0.06 × 3.", "Its band edges weren't searched for again with spin–orbit coupling, so its gap with that may be too wide."]}, "run_times": {"relaxation_and_ground_state": ["The learned potential PET-OMat, first guess at the structure, which DFT may not use (10 atoms): 12 s on 4 vCPUs (AMD EPYC).", "Our DFT code, r²SCAN+U+rVV10 single point, 3 runs (10 atoms, spin-polarised): from 16 s (3×3×3 k-mesh) to 26 s (128 k-points) on 4 vCPUs (Intel Xeon), summing to 61 s.", "Our DFT code, r²SCAN+U+rVV10 single point, 3 runs (20 atoms, 32 k-points, spin-polarised, light settings): 10 to 23 s each on 16 vCPUs (Intel Xeon), summing to 51 s.", "Our DFT code, r²SCAN+U+rVV10 relaxation, 4 runs (spin-polarised): from 14 s (10 atoms, 4×4×4 k-mesh, 5 steps) to 33 s (20 atoms, 36 k-points, 5 steps) on 16 vCPUs (Intel Xeon), summing to 84 s.", "Our DFT code, r²SCAN+U+rVV10 single point with band energies, 3 runs (20 atoms, spin-polarised): from 13 s (3×3×3 k-mesh, bands at 10 k-points) to 35 s (64 k-points, bands at 42 k-points) on 16 vCPUs, summing to 66 s.", "Our DFT code, r²SCAN+U+rVV10+SOC single point with band energies (20 atoms, 3×3×3 k-mesh, bands at 10 k-points): 1.7 min on 16 vCPUs (Intel Xeon).", "Together these used 85 vCPU-minutes."]}}